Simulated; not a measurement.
{"formula": "Np2H4S", "space_group": "R-3m", "property": "Bader charges", "method": {"name": "r²SCAN, with Bader's analysis of the density", "program": "our DFT code", "known_error": "In our tests on over 100 crystals, our DFT code's and VASP's mean charges of an element differed by 0.01 e in the median, and by about 0.3 e at most, in perchlorates, where our DFT code's match a calculation with all the electrons."}, "notes": ["A Bader charge is not an oxidation state: in a salt it's usually smaller, and in an alloy it also counts how the atoms share the space.", "Our own script averages the atoms' charges, and gives any maximum of the density on a bond between two like atoms of a non-metal or metalloid to those atoms.", "The values leave out spin–orbit coupling.", "The remaining notes are on the crystal's structure and ground state.", "A partly filled 5f shell has several states in r²SCAN, and a calculation can end in one that is up to 0.1 eV per atom above the lowest, with another gap and another ranking of the magnetic orders.", "The ground state's moments on neptunium are the spins alone, without the orbital moments that spin–orbit coupling brings. The real moments on neptunium, and their order, may be quite different, or they may vanish.", "r²SCAN puts the filled 5f levels of neptunium too high and the empty ones too low, so the real gap may be much wider than r²SCAN's.", "r²SCAN can choose the wrong magnetic order, or give one to a crystal that really has none."], "caution": "The crystal's structure or ground state is in some doubt; see the notes after the results.", "values": {"mean_charges_e": {"Np": 1.82, "H": -0.6, "S": -1.27}, "mean_basin_volumes_Å3": {"Np": 19.3, "H": 7.1, "S": 23.2}}, "structure": {"cell": {"a": 3.834, "c": 21.261}, "sites": [["Np", "6c", 0, 0, 0.2445], ["H", "6c", 0, 0, 0.1359], ["H", "6c", 0, 0, 0.4331], ["S", "3a", 0, 0, 0]], "relaxed_in": "r²SCAN", "starting_structure": "a calculated one from the Alexandria database"}, "ground_state": {"method": "r²SCAN", "program": "our DFT code", "energy_above_hull_meV_per_atom": 47, "magnetic_order": "antiferromagnetic"}, "notes_on_the_results": {"notes": ["The remaining notes are on the crystal's structure and ground state.", "A distortion to a lower symmetry shifts atoms by up to 0.01 Å, which is averaged out in the structure that is given."]}, "run_times": {"this_property": ["Our DFT code, r²SCAN single point with Bader charges (14 atoms, 256 k-points, spin-polarised): 95 s on 16 vCPUs (Intel Xeon)."]}}